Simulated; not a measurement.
{"series": "Binding of C₂O₄²⁻, to give Ru(III) with n × oxalate, at a net charge of +3 − 2n", "what_changes": "the number of ligands, n", "about": "These values are gathered from the members' own records, and the series may have further members that aren't given here. A pair of members is compared in the methods that have both. The methods disagree on it if two put it in opposite orders, each by more than any stated margin, and it's otherwise too close to tell if one is within that margin. Signs are counted likewise. A percentage is null where the mean size is within the margin. Agreement between methods doesn't show that they're right.", "quantities": [{"quantity": "log₁₀ K of binding, with 12 outer waters", "methods_and_checks": ["Single points in def2-TZVPD and SMD water, with any CCSD(T) in a local approximation (DLPNO) and near its basis limit, on B3LYP-D4's structures and vibrations of the lowest forms that a learned potential proposed, at 25 °C. Any CCSD(T) has ωB97M-V's outer waters. All methods share their arrangements, which scatter by about 6 kJ/mol a solute, so small differences between members may be chance. Against 553 binding constants that were measured, or follow from measured constants, ωB97M-V's values with 12 outer waters were 2.5 powers of ten off on average (50% of their mean size), with a mean error of +1.8. The other methods' average misses were: PBE0-D3(BJ) 3.3, r²SCAN-D4 2.9, CCSD(T) 2.5 (on 131). Between like-charged cases that differ only in the ion or the ligand, the 2741 changes were off by 67% of their measured mean size, and 92% of the 1754 of a power of ten or more had the right sign. Within one oxidation state, the 2708 changes were off by 67% of their measured mean size, and 92% of the 1736 of a power of ten or more had the right sign. The check of ωB97M-V, whose marks were 2 powers of ten, 50% and 85%, was missed."], "members": [{"member": "n = 1", "note": "[Ru(H₂O)₆]³⁺ + C₂O₄²⁻ ⇌ [Ru(C₂O₄)(H₂O)₄]⁺ + 2 H₂O.", "ωB97M-V": 12.3, "PBE0-D3(BJ)": 13.9, "r²SCAN-D4": 13.9}, {"member": "n = 2", "note": "[Ru(C₂O₄)(H₂O)₄]⁺ + C₂O₄²⁻ ⇌ [Ru(C₂O₄)₂(H₂O)₂]⁻ + 2 H₂O.", "ωB97M-V": 6.7, "PBE0-D3(BJ)": 6.6, "r²SCAN-D4": 7.2}, {"member": "n = 3", "note": "[Ru(C₂O₄)₂(H₂O)₂]⁻ + C₂O₄²⁻ ⇌ [Ru(C₂O₄)₃]³⁻ + 2 H₂O.", "ωB97M-V": 1.2, "PBE0-D3(BJ)": 1.7, "r²SCAN-D4": 0.7}], "agreement": {"margin": 0.5, "all methods": {"on_each_member's_sign": {"agree": 3, "disagree": 0}, "on_each_pair's_order": {"agree": 3, "disagree": 0}}, "PBE0-D3(BJ) against ωB97M-V": {"on_each_member's_sign": {"agree": 3, "disagree": 0}, "on_each_pair's_order": {"agree": 3, "disagree": 0}, "mean_difference": 0.667, "mean_absolute_difference_as_percent_of_the_mean_size": 10.9, "mean_absolute_difference_in_changes_between_members_as_percent_of_their_mean_size": 15.3}, "r²SCAN-D4 against ωB97M-V": {"on_each_member's_sign": {"agree": 3, "disagree": 0}, "on_each_pair's_order": {"agree": 3, "disagree": 0}, "mean_difference": 0.533, "mean_absolute_difference_as_percent_of_the_mean_size": 12.9, "mean_absolute_difference_in_changes_between_members_as_percent_of_their_mean_size": 18.9}}}, {"quantity": "log₁₀ K of binding, with no outer waters", "methods_and_checks": ["Single points in def2-TZVPD and SMD water, with any CCSD(T) in a local approximation (DLPNO) and near its basis limit, on B3LYP-D4's structures and vibrations of the lowest forms that a learned potential proposed, at 25 °C. Each species' form was chosen by ωB97M-V, allowing for outer waters, and so needn't be its lowest without them, or in another method. Against 553 binding constants that were measured, or follow from measured constants, ωB97M-V's values with no outer waters were 9.3 powers of ten off on average (185% of their mean size), with a mean error of +9.3. The other methods' average misses were: PBE0-D3(BJ) 10.0, r²SCAN-D4 10.1, LC-ωPBE-D3(BJ) 10.4, CCSD(T) 9.1 (on 188). Between like-charged cases that differ only in the ion or the ligand, the 2741 changes were off by 121% of their measured mean size, and 93% of the 1754 of a power of ten or more had the right sign. Within one oxidation state, the 2708 changes were off by 120% of their measured mean size, and 93% of the 1736 of a power of ten or more had the right sign. The check of ωB97M-V, whose marks were 2 powers of ten, 50% and 85%, was missed."], "members": [{"member": "n = 1", "note": "[Ru(H₂O)₆]³⁺ + C₂O₄²⁻ ⇌ [Ru(C₂O₄)(H₂O)₄]⁺ + 2 H₂O.", "ωB97M-V": 26.6, "PBE0-D3(BJ)": 27.1, "r²SCAN-D4": 28.2, "LC-ωPBE-D3(BJ)": 26.4}, {"member": "n = 2", "note": "[Ru(C₂O₄)(H₂O)₄]⁺ + C₂O₄²⁻ ⇌ [Ru(C₂O₄)₂(H₂O)₂]⁻ + 2 H₂O.", "ωB97M-V": 20.0, "PBE0-D3(BJ)": 20.4, "r²SCAN-D4": 21.7, "LC-ωPBE-D3(BJ)": 20.1}, {"member": "n = 3", "note": "[Ru(C₂O₄)₂(H₂O)₂]⁻ + C₂O₄²⁻ ⇌ [Ru(C₂O₄)₃]³⁻ + 2 H₂O.", "ωB97M-V": 13.7, "PBE0-D3(BJ)": 13.8, "r²SCAN-D4": 14.9, "LC-ωPBE-D3(BJ)": 13.8}], "agreement": {"margin": 0.5, "all methods": {"on_each_member's_sign": {"agree": 3, "disagree": 0}, "on_each_pair's_order": {"agree": 3, "disagree": 0}}, "PBE0-D3(BJ) against ωB97M-V": {"on_each_member's_sign": {"agree": 3, "disagree": 0}, "on_each_pair's_order": {"agree": 3, "disagree": 0}, "mean_difference": 0.333, "mean_absolute_difference_as_percent_of_the_mean_size": 1.7, "mean_absolute_difference_in_changes_between_members_as_percent_of_their_mean_size": 3.1}, "r²SCAN-D4 against ωB97M-V": {"on_each_member's_sign": {"agree": 3, "disagree": 0}, "on_each_pair's_order": {"agree": 3, "disagree": 0}, "mean_difference": 1.5, "mean_absolute_difference_as_percent_of_the_mean_size": 7.5, "mean_absolute_difference_in_changes_between_members_as_percent_of_their_mean_size": 3.9}, "LC-ωPBE-D3(BJ) against ωB97M-V": {"on_each_member's_sign": {"agree": 3, "disagree": 0}, "on_each_pair's_order": {"agree": 3, "disagree": 0}, "mean_difference": 0.0, "mean_absolute_difference_as_percent_of_the_mean_size": 0.7, "mean_absolute_difference_in_changes_between_members_as_percent_of_their_mean_size": 2.3}}}, {"quantity": "the product's shortest bond from the centre to that ligand, in Å", "methods_and_checks": ["B3LYP-D4 in C-PCM water, with no outer waters. Each species' form was chosen by ωB97M-V, allowing for outer waters, and so needn't be its lowest without them, or in another method."], "members": [{"member": "n = 1", "note": "In [Ru(C₂O₄)(H₂O)₄]⁺.", "B3LYP-D4": 2.002}, {"member": "n = 2", "note": "In [Ru(C₂O₄)₂(H₂O)₂]⁻.", "B3LYP-D4": 2.011}, {"member": "n = 3", "note": "In [Ru(C₂O₄)₃]³⁻.", "B3LYP-D4": 2.048}]}]}